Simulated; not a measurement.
{"title": "Diffusion of Ni through Cu, by vacancies", "series": ["Guests in Cu, on the host's site", "Ni in elemental metals, on the host's site"], "method": "Plane-wave PAW DFT in our DFT code, in a neutral periodic cell of the ideal crystal, of fixed size, at 0 K, with no zero-point energy or spin–orbit coupling. The learned potential PET-MAD-S 1.6 proposed starting structures, and gives none of the values. r²SCAN relaxed them with quicker settings: a 2×2×2 k-mesh, a smearing of 0.2 eV, coarser grids, larger cores for a host's late metals, and plane waves that fade out around 390 eV. r²SCAN's energies are single points at those structures, on a 6×6×6 mesh (interpolated from a coarser one) with that cutoff at 510 eV and a search for lower electronic and magnetic states, and are extrapolated from a smearing of 0.1 eV to none. PBEsol, RPBE and optB86b-vdW gave single points on the coarse mesh, with spin only where r²SCAN has moments and with those structures stretched to each one's own lattice, and take r²SCAN's correction for the mesh.", "search": "The potential found 3 forms and tried 24 paths between them. r²SCAN then made 4 relaxations, screened the saddles that could matter by single points, and made 2 climbing-image elastic bands, from bent starts. No saddle's vibrations were calculated. The search allows one vacancy, within 4.6 Å of the guest, and at most one host atom on a wrong site, so it leaves out clusters of vacancies. This is diffusion through the perfect lattice, while in a real film grain boundaries are often much faster.", "definitions": "The migration barrier is the highest saddle of the lowest path found on which the guest can travel without end, over the defect's lowest form. The pair has to travel as a whole, so the vacancy must also get round the guest, or leave it and come back. A binding energy is positive where the two attract. The activation energies are the highest saddle over the lone guest on its site, with and without the cost of making the vacancy, and hold at low temperature while few guests are paired. But where a vacancy costs less than the binding energy, most guests on these sites are paired in equilibrium, so the one with equilibrium vacancies counts from the pair, and equals the migration barrier. Clusters aren't allowed for. A guest that prefers another sort of site has to pay that difference too. A removed host atom joins the host. A relaxation volume is by how much the defect would swell a free crystal, and directions are on the conventional cell's three axes.", "known_errors": "Against measurements, the main method's activation energies were 7% off on average (0.23 eV, and at worst 32% too low, for Pt in Pt) for self-diffusion in 9 metals, and 6% off on average (0.22 eV, and at worst 17% too high, for Al in Zr) for 14 solutes in Ni, W, Ti and Zr. Differences between guests in one host were off by 0.28 eV, which is 74% of their mean size, and 10 of the 11 over 0.3 eV had the right sign. That misses our mark for the differences. The barrier wasn't checked apart from the other terms. In tests, a final mesh 1.6 times as dense moved 9 barriers by 0.01 eV on average (0.4% of their size, and 0.03 eV at most), and 21 vacancies' formation energies by 0.03 eV on average (1.4% of their size, and 0.13 eV at most). Cells of twice the size moved 14 barriers by 0.09 eV on average (3.0% of their size, and 0.39 eV at most), and 12 vacancies' formation energies by 0.07 eV on average (2.3% of their size, and 0.29 eV at most). VASP in our DFT code's place moved 7 barriers by 0.01 eV on average (0.3% of their size, and 0.02 eV at most), and 4 vacancies' formation energies by 0.01 eV on average (0.3% of their size, and 0.02 eV at most). The search can miss a lower path or form. Of 53 routes that a test searched again, twice as hard and with other potentials, 4 ended with a saddle or a resting form over 0.1 eV lower, and 2 with one that much higher, by up to 23% of the barrier. Binding energies are less sure in proportion. The denser mesh moved 7 of them by 0.03 eV on average (9% of their size, and 0.06 eV at most), and the larger cells moved 10 by 0.04 eV (10%, and 0.14 eV at most).", "host": {"name": "Cu", "structure": "face-centred cubic", "space_group": "Fm-3m (225)", "r²SCAN lattice constants, Å": [3.576, 3.576, 3.576], "r²SCAN bulk modulus, GPa": 162, "supercell": "108 sites, at least 10.73 Å from their images"}, "values": {"migration barrier, eV": {"r²SCAN": 1.16, "PBEsol": 1.18, "RPBE": 0.99, "optB86b-vdW": 1.06}, "vacancy's formation energy, eV": {"r²SCAN": 1.16, "PBEsol": 1.25, "RPBE": 0.96, "optB86b-vdW": 1.14}, "activation energy with equilibrium vacancies, eV": {"r²SCAN": 2.31, "PBEsol": 2.43, "RPBE": 1.95, "optB86b-vdW": 2.2}, "binding energy of the lowest pair, eV": {"r²SCAN": 0.0, "PBEsol": 0.0, "RPBE": 0.0, "optB86b-vdW": 0.0}, "activation energy at a fixed concentration of vacancies, eV": {"r²SCAN": 1.15, "PBEsol": 1.18, "RPBE": 0.99, "optB86b-vdW": 1.06}, "r²SCAN binding energy of a pair 4.38 Å apart, partly with the quicker settings, eV": 0.0, "the path's highest hop that moves the guest": {"in which": "the guest moves 2.52 Å", "its top over the lowest pair, eV": {"r²SCAN": 1.16, "PBEsol": 1.18, "RPBE": 0.99, "optB86b-vdW": 1.06}}, "directions": "That barrier is for travel in all three dimensions.", "agreement": "r²SCAN, PBEsol, RPBE and optB86b-vdW put the migration barrier from 0.99 to 1.18 eV, a spread of 16% of r²SCAN's value."}, "rates": {"about": "Each is log₁₀ of a rate in s⁻¹, as ν exp(−E/kT) with that functional's energy. ν is 3.6 THz, the frequency in a sine-shaped well of the limiting hop's r²SCAN height, length and mass. That leaves out the entropy and the number of equivalent hops, which can add two or more decades, and an error of 0.1 eV is 0.75 decades at 400 °C.", "one pair's passages over the highest saddle": {"100 °C": {"r²SCAN": -3.1, "PBEsol": -3.3, "RPBE": -0.8, "optB86b-vdW": -1.8}, "400 °C": {"r²SCAN": 3.9, "PBEsol": 3.7, "RPBE": 5.1, "optB86b-vdW": 4.6}, "800 °C": {"r²SCAN": 7.1, "PBEsol": 7.0, "RPBE": 7.9, "optB86b-vdW": 7.6}}, "one guest atom's, with equilibrium vacancies": {"100 °C": {"r²SCAN": -18.7, "PBEsol": -20.3, "RPBE": -13.8, "optB86b-vdW": -17.1}, "400 °C": {"r²SCAN": -4.8, "PBEsol": -5.6, "RPBE": -2.1, "optB86b-vdW": -3.9}, "800 °C": {"r²SCAN": 1.7, "PBEsol": 1.1, "RPBE": 3.4, "optB86b-vdW": 2.2}}}, "the lowest form, in r²SCAN": {"form": "The guest is on a site of Cu, 0.01 Å from its centre. Empty site: Cu (3.6 Å from the guest).", "guest's nearest atoms' distances, Å": {"Cu": [2.51, 2.51, 2.51, 2.51, 2.51, 2.51, 2.51, 2.51, 2.52, 2.52, 2.52, 2.52]}, "guest's Bader charge, e": -0.08, "guest's Bader volume, Å³": 11.5, "guest's moment, μB": 0.0, "relaxation volume, Å³": -4.9, "atoms around the guest (x y z from it, Å)": "Cu 1.76 0.00 1.79; Cu 1.78 1.77 0.00; Cu 0.00 1.76 1.79; Cu -1.78 1.77 0.00; Cu -1.77 -1.78 0.00; Cu -1.76 0.00 1.79; Cu 1.78 -1.78 0.00; Cu 0.00 -1.76 1.79; Cu 0.00 1.78 -1.79; Cu -1.78 0.00 -1.79; Cu 1.78 0.00 -1.79; Cu 0.00 -1.78 -1.79"}, "the highest saddle, in r²SCAN": {"on a hop in which": "the guest moves 2.52 Å", "guest's nearest atoms' distances, Å": {"Cu": [2.33, 2.33, 2.33, 2.33, 2.71, 2.71, 2.72, 2.72]}, "guest's Bader charge, e": 0.04, "guest's Bader volume, Å³": 13.6, "guest's moment, μB": 0.0, "relaxation volume, Å³": -3.2, "atoms around the guest (x y z from it, Å)": "Cu -0.92 -1.93 0.92; Cu -0.92 1.93 0.92; Cu 0.92 -1.93 -0.92; Cu 0.92 1.93 -0.92; Cu -2.58 0.00 0.84; Cu -0.84 0.00 2.58; Cu 0.85 0.00 -2.58; Cu 2.58 0.00 -0.85; Cu 0.89 1.78 2.64; Cu -2.64 1.78 -0.89; Cu 0.89 -1.78 2.64; Cu -2.64 -1.78 -0.89; Cu 2.64 1.78 0.88; Cu -0.88 1.78 -2.64; Cu 2.64 -1.78 0.88; Cu -0.88 -1.78 -2.64"}, "path": {"about": "Energies here are r²SCAN's with the quicker settings, over form A, which is the lowest with the final ones. These hops can be repeated without end, and each round advances the guest by 1.79 Å along [1 0 0] on average.", "forms": {"A": {"energy, eV": 0.0, "form": "The guest is on a site of Cu, 0.01 Å from its centre. Empty site: Cu (3.6 Å from the guest)."}, "B": {"energy, eV": 0.08, "form": "The guest is on a site of Cu, 0.0 Å from its centre. Empty site: Cu (2.5 Å from the guest)."}}, "hops": [{"from": "A", "to": "B", "in which": "an atom of Cu moves 2.48 Å", "top, eV": 0.88}, {"from": "B", "to": "B", "in which": "the guest moves 2.52 Å", "top, eV": 1.08}, {"from": "B", "to": "A", "in which": "an atom of Cu moves 2.48 Å", "top, eV": 0.88}]}, "run_times": ["r²SCAN relaxation of the perfect supercell, in our DFT code (108 atoms): 44 s on 16 vCPUs (AMD EPYC).", "r²SCAN single points at the full cutoff, on the fine mesh with a search for lower electronic states, and on the coarse mesh, in our DFT code, 3 runs (107 to 108 atoms): 1,217 to 1,235 s each on 16 vCPUs (AMD EPYC).", "single points in PBEsol, RPBE, optB86b-vdW, in our DFT code, 4 runs (107 to 108 atoms): 110 to 1,463 s each on 8 vCPUs (AMD EPYC).", "relaxations of a reference crystal or molecule in each functional, in our DFT code, 4 runs (1 atoms): 6 to 18 s each on 8 vCPUs (AMD EPYC).", "a search for forms and paths with the learned potential PET-MAD-S 1.6, which only proposes structures (107 atoms): 667 s on 8 vCPUs (AMD EPYC).", "a stretch of the search for the lowest path, which is many r²SCAN relaxations and elastic bands, in our DFT code, 2 runs (107 atoms): 765 to 3,083 s each on 16 vCPUs (AMD EPYC, Intel Xeon).", "r²SCAN single points at the full cutoff, on the fine mesh with a search for lower electronic states, and on the coarse mesh, in our DFT code, 4 runs (107 to 108 atoms): 676 to 1,050 s each on 32 vCPUs (AMD EPYC, Intel Xeon).", "a search for single sites' forms with the learned potential PET-MAD-S 1.6, which only proposes structures, 2 runs (107 to 108 atoms): 76 to 131 s each on 4 vCPUs (AMD EPYC).", "r²SCAN relaxations of one site, in our DFT code, 2 runs (107 to 108 atoms): 48 to 174 s each on 8 vCPUs (AMD EPYC)."]}